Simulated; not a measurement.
{"formula": "Ho3ReB7", "space_group": "Cmcm", "property": "magnetic ground state among collinear orders", "method": {"name": "r²SCAN", "program": "our DFT code", "known_error": "On metals with no moment on V to Ni or in an f shell in our tests, it told rightly whether a magnet has a net moment or is an antiferromagnet in 4 of 7, gave moments to 7 of 18 that have no magnetic order, and made weak magnets' moments several times too large. Its competing phases and elements may have used one too. Put on one zero, their energies agreed within 0.13 meV per atom in nine of ten, but about one magnetic run in fifty ended in another state."}, "notes": ["The moments are spins alone, and a site's is that within a sphere whose radius is about 0.4 of its atom's shortest bond.", "Ho is calculated as trivalent, with its 4f electrons held in the core, so their moment and levels are left out. Its PAW file is pslibrary's, regenerated with an added f projector that was set by agreement with VASP.", "The runs with spin–orbit coupling and without it were VASP's, in r²SCAN, since our DFT code can't add it with our PAW files that hold 4f electrons in the core."], "caution": "Some of these results are doubtful; see the notes after them.", "values": {"magnetic_order_without_4f_moments": "ferromagnetic", "kind_of_order_is_decided_in_this_method": false, "net_moment_without_4f_moments_μB_per_formula_unit": 0.24, "magnetisation_without_4f_moments_T": 0.022, "site_moments_without_4f_moments_μB": {"Re": 0.12}, "spin_polarisation_at_fermi_level_percent_without_4f_moments": -49, "list_of_orders": [{"order": "parallel spins", "energy_meV_per_magnetic_atom": 0}, {"order": "no moments", "energy_meV_per_magnetic_atom": 0.5}]}, "structure": {"cell": {"a": 3.515, "b": 15.692, "c": 9.309}, "sites": [["Ho", "4c", 0, 0.2421, 0.25], ["Ho", "8f", 0, 0.1051, 0.5597], ["Re", "4c", 0, 0.0531, 0.25], ["B", "4c", 0, 0.456, 0.25], ["B", "8f", 0, 0.2727, 0.5342], ["B", "8f", 0, 0.368, 0.6504], ["B", "8f", 0, 0.4797, 0.5955]], "relaxed_in": "r²SCAN", "starting_structure": "a calculated one from the Materials Project"}, "ground_state": {"method": "r²SCAN", "program": "our DFT code", "energy_above_hull_meV_per_atom": 0}, "notes_on_the_results": {"notes": ["By their coarse meshes of k-points, the list's energies can be several meV off.", "The polarisation is averaged over about 0.1 eV, and is negative since it favours the minority spin.", "The magnetic order is undecided, since the lowest states are too close to rank with confidence. The values are for one of them. DFT often gives a metal weak moments, outside its 4f shells, that the real one lacks, so this one's may not be real.", "No state is clearly lower than this one, of those found from seven collinear starts. The list's distances and energies, per Re, are from rougher runs with fewer k-points, on the structure relaxed from parallel spins. With the full k-points, and relaxed only where that promised a gain, the best other state lies 0.5 meV per Re higher. One rougher run, whose opposed spins are slight within the atomic spheres, ended 1.5 meV per Re below parallel spins, and isn't counted among the other states.", "Its bands and formation energy have no values with spin–orbit coupling, since the run with it ended with other moments than the run without, which may or may not be the coupling's doing.", "The sizes of their spin moments in μB with the coupling, and in brackets without it, are: net 0.04 (0.30) per formula unit."]}}